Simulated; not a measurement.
{"title": "Diffusion of Sb through Ir, by vacancies", "series": ["Guests in Ir, on the host's site", "Sb in elemental metals, on the host's site"], "method": "Plane-wave PAW DFT in our DFT code, in a neutral periodic cell of the ideal crystal, of fixed size, at 0 K, with no zero-point energy or spin–orbit coupling. The learned potential PET-OMat-S 1.0 proposed starting structures, and gives none of the values. r²SCAN relaxed them with quicker settings: a 2×2×2 k-mesh, a smearing of 0.2 eV, coarser grids, larger cores for a host's late metals, and plane waves that fade out around 390 eV. r²SCAN's energies are single points at those structures, on a 6×6×6 mesh (interpolated from a coarser one) with that cutoff at 570 eV and a search for lower electronic and magnetic states, and are extrapolated from a smearing of 0.1 eV to none. PBEsol, RPBE and optB86b-vdW gave single points on the coarse mesh, with spin only where r²SCAN has moments and with those structures stretched to each one's own lattice, and take r²SCAN's correction for the mesh.", "search": "The potential found 3 forms and tried 17 paths between them. r²SCAN then made 4 relaxations, screened the saddles that could matter by single points, and made 3 climbing-image elastic bands, from bent starts. No saddle's vibrations were calculated. The search allows one vacancy, within 4.9 Å of the guest, and at most one host atom on a wrong site, so it leaves out clusters of vacancies. This is diffusion through the perfect lattice, while in a real film grain boundaries are often much faster.", "definitions": "The migration barrier is the highest saddle of the lowest path found on which the guest can travel without end, over the defect's lowest form. The pair has to travel as a whole, so the vacancy must also get round the guest, or leave it and come back. A binding energy is positive where the two attract. The activation energies are the highest saddle over the lone guest on its site, with and without the cost of making the vacancy, and hold at low temperature while few guests are paired. But where a vacancy costs less than the binding energy, most guests on these sites are paired in equilibrium, so the one with equilibrium vacancies counts from the pair, and equals the migration barrier. Clusters aren't allowed for. A guest that prefers another sort of site has to pay that difference too. A removed host atom joins the host. A relaxation volume is by how much the defect would swell a free crystal, and directions are on the conventional cell's three axes.", "known_errors": "Against measurements, the main method's activation energies were 7% off on average (0.23 eV, and at worst 32% too low, for Pt in Pt) for self-diffusion in 9 metals, and 6% off on average (0.22 eV, and at worst 17% too high, for Al in Zr) for 14 solutes in Ni, W, Ti and Zr. Differences between guests in one host were off by 0.28 eV, which is 74% of their mean size, and 10 of the 11 over 0.3 eV had the right sign. That misses our mark for the differences. The barrier wasn't checked apart from the other terms. In tests, a final mesh 1.6 times as dense moved 9 barriers by 0.01 eV on average (0.4% of their size, and 0.03 eV at most), and 21 vacancies' formation energies by 0.03 eV on average (1.4% of their size, and 0.13 eV at most). Cells of twice the size moved 14 barriers by 0.09 eV on average (3.0% of their size, and 0.39 eV at most), and 12 vacancies' formation energies by 0.07 eV on average (2.3% of their size, and 0.29 eV at most). VASP in our DFT code's place moved 7 barriers by 0.01 eV on average (0.3% of their size, and 0.02 eV at most), and 4 vacancies' formation energies by 0.01 eV on average (0.3% of their size, and 0.02 eV at most). The search can miss a lower path or form. Of 53 routes that a test searched again, twice as hard and with other potentials, 4 ended with a saddle or a resting form over 0.1 eV lower, and 2 with one that much higher, by up to 23% of the barrier. Binding energies are less sure in proportion. The denser mesh moved 7 of them by 0.03 eV on average (9% of their size, and 0.06 eV at most), and the larger cells moved 10 by 0.04 eV (10%, and 0.14 eV at most).", "host": {"name": "Ir", "structure": "face-centred cubic", "space_group": "Fm-3m (225)", "r²SCAN lattice constants, Å": [3.845, 3.845, 3.845], "r²SCAN bulk modulus, GPa": 377, "supercell": "108 sites, at least 11.53 Å from their images"}, "values": {"migration barrier, eV": {"r²SCAN": 2.7, "PBEsol": 2.83, "RPBE": 2.5, "optB86b-vdW": 2.62}, "vacancy's formation energy, eV": {"r²SCAN": 1.66, "PBEsol": 1.84, "RPBE": 1.48, "optB86b-vdW": 1.75}, "activation energy with equilibrium vacancies, eV": {"r²SCAN": 3.74, "PBEsol": 4.06, "RPBE": 3.4, "optB86b-vdW": 3.77}, "binding energy of the lowest pair, eV": {"r²SCAN": 0.62, "PBEsol": 0.61, "RPBE": 0.58, "optB86b-vdW": 0.61}, "activation energy at a fixed concentration of vacancies, eV": {"r²SCAN": 2.08, "PBEsol": 2.22, "RPBE": 1.92, "optB86b-vdW": 2.01}, "r²SCAN binding energy of a pair 4.71 Å apart, partly with the quicker settings, eV": -0.01, "the path's highest hop that moves the guest": {"in which": "the guest moves 2.33 Å", "its top over the lowest pair, eV": {"r²SCAN": 0.79, "PBEsol": 0.8, "RPBE": 0.69, "optB86b-vdW": 0.72}}, "directions": "That barrier is for travel in all three dimensions.", "agreement": "r²SCAN, PBEsol, RPBE and optB86b-vdW put the migration barrier from 2.50 to 2.83 eV, a spread of 12% of r²SCAN's value."}, "rates": {"about": "Each is log₁₀ of a rate in s⁻¹, as ν exp(−E/kT) with that functional's energy. ν is 3.2 THz, the frequency in a sine-shaped well of the limiting hop's r²SCAN height, length and mass. That leaves out the entropy and the number of equivalent hops, which can add two or more decades, and an error of 0.1 eV is 0.75 decades at 400 °C.", "one pair's passages over the highest saddle": {"100 °C": {"r²SCAN": -24.0, "PBEsol": -25.7, "RPBE": -21.3, "optB86b-vdW": -22.9}, "400 °C": {"r²SCAN": -7.7, "PBEsol": -8.7, "RPBE": -6.2, "optB86b-vdW": -7.1}, "800 °C": {"r²SCAN": -0.2, "PBEsol": -0.8, "RPBE": 0.8, "optB86b-vdW": 0.2}}, "one guest atom's, with equilibrium vacancies": {"100 °C": {"r²SCAN": -38.0, "PBEsol": -42.3, "RPBE": -33.4, "optB86b-vdW": -38.4}, "400 °C": {"r²SCAN": -15.5, "PBEsol": -17.9, "RPBE": -12.9, "optB86b-vdW": -15.7}, "800 °C": {"r²SCAN": -5.0, "PBEsol": -6.5, "RPBE": -3.5, "optB86b-vdW": -5.2}}}, "the lowest form, in r²SCAN": {"form": "The guest is on a site of Ir, 0.2 Å from its centre. Empty site: Ir (2.5 Å from the guest).", "guest's nearest atoms' distances, Å": {"Ir": [2.68, 2.68, 2.68, 2.68, 2.76, 2.76, 2.85, 2.85, 2.85, 2.85, 2.92]}, "guest's Bader charge, e": 0.97, "guest's Bader volume, Å³": 14.6, "guest's moment, μB": 0.0, "relaxation volume, Å³": -0.2, "atoms around the guest (x y z from it, Å)": "Ir -1.82 0.13 1.96; Ir 0.13 -1.82 -1.96; Ir -1.82 0.13 -1.96; Ir 0.13 -1.82 1.96; Ir 2.08 -1.82 0.00; Ir -1.82 2.08 0.00; Ir 0.14 2.08 -1.94; Ir 2.08 0.14 -1.94; Ir 0.14 2.08 1.94; Ir 2.08 0.14 1.94; Ir 2.06 2.06 0.00"}, "the highest saddle, in r²SCAN": {"on a hop in which": "an atom of Ir moves 2.61 Å", "that atom's nearest atoms' distances, Å": {"Ir": [2.48, 2.48, 2.49, 2.5, 2.86, 2.9, 2.94, 2.97]}, "guest's nearest atoms' distances, Å": {"Ir": [2.66, 2.68, 2.69, 2.74, 2.77, 2.77, 2.81, 2.82, 2.83, 2.86, 2.86, 3.45]}, "guest's Bader charge, e": 0.98, "guest's Bader volume, Å³": 14.2, "guest's moment, μB": 0.0, "relaxation volume, Å³": 3.1, "atoms around the guest (x y z from it, Å)": "Ir -1.92 0.00 -1.84; Ir 1.94 -1.84 0.11; Ir 1.94 0.10 -1.86; Ir -2.03 -1.83 0.22; Ir -0.02 2.05 -1.86; Ir -0.02 -1.84 2.07; Ir 1.92 2.05 0.10; Ir 1.92 0.11 2.06; Ir -1.96 2.04 0.09; Ir -1.97 0.11 2.07; Ir -0.02 2.03 2.01; Ir -0.94 -2.77 -1.82"}, "path": {"about": "Energies here are r²SCAN's with the quicker settings, over form A, which is the lowest with the final ones. These hops can be repeated without end, and each round advances the guest by 1.36 Å along [1 0 1] on average.", "forms": {"A": {"energy, eV": 0.0, "form": "The guest is on a site of Ir, 0.2 Å from its centre. Empty site: Ir (2.5 Å from the guest)."}, "B": {"energy, eV": 0.64, "form": "The guest is on a site of Ir, 0.01 Å from its centre. Empty site: Ir (4.7 Å from the guest)."}}, "hops": [{"from": "A", "to": "B", "in which": "an atom of Ir moves 2.61 Å", "top, eV": 2.83}, {"from": "B", "to": "A", "in which": "an atom of Ir moves 2.61 Å", "top, eV": 2.83}, {"from": "A", "to": "A", "in which": "the guest moves 2.33 Å", "top, eV": 0.87}]}, "run_times": ["r²SCAN relaxation of the perfect supercell, in our DFT code (108 atoms): 62 s on 16 vCPUs (AMD EPYC).", "r²SCAN single points at the full cutoff, on the fine mesh with a search for lower electronic states, and on the coarse mesh, in our DFT code, 2 runs (107 to 108 atoms): 1,034 to 1,072 s each on 16 vCPUs (AMD EPYC).", "single points in PBEsol, RPBE, optB86b-vdW, in our DFT code, 2 runs (107 to 108 atoms): 226 to 270 s each on 8 vCPUs (AMD EPYC).", "relaxations of a reference crystal or molecule in each functional, in our DFT code, 4 runs (1 to 6 atoms): 8 to 62 s each on 8 vCPUs (AMD EPYC).", "a search for forms and paths with the learned potential PET-OMat-S 1.0, which only proposes structures (107 atoms): 147 s on 8 vCPUs (AMD EPYC).", "a stretch of the search for the lowest path, which is many r²SCAN relaxations and elastic bands, in our DFT code (107 atoms): 48 s on one H100.", "r²SCAN single points at the full cutoff, on the fine mesh with a search for lower electronic states, and on the coarse mesh, in our DFT code, 5 runs (107 to 108 atoms): 46 to 55 s each on one H100.", "single points in PBEsol, RPBE, optB86b-vdW, in our DFT code, 2 runs (107 to 108 atoms): 13 to 38 s each on one H100.", "a search for single sites' forms with the learned potential PET-OMat-S 1.0, which only proposes structures, 2 runs (107 to 108 atoms): 38 to 73 s each on 4 vCPUs (AMD EPYC, Intel Xeon).", "r²SCAN relaxations of one site, in our DFT code, 2 runs (107 to 108 atoms): 82 to 83 s each on 8 vCPUs (AMD EPYC)."]}